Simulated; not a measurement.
{"formula": "RhGa5", "space_group": "Cmcm", "property": "orbital make-up of the electronic states", "method": {"name": "r²SCAN, with Löwdin's projections of the states", "program": "our DFT code", "known_error": "In our tests on 61 crystals, our DFT code and VASP agreed within 0.05 eV on a centre and 1 point on a share nine times in ten, but another choice of orbitals often changes a share by 10 to 60% of itself, and typically moves a centre by 0.1 eV, or by 0.3 for an early metal's d and 0.7 for a metal's p."}, "notes": ["Our DFT code projects the states on free atoms' orbitals, made orthogonal by Löwdin's method, and our own script averages over energy, so counts and shares are approximate.", "A shell's centre is the mean energy of the middle 80% of its filled states, over all its element's atoms, and its marks are the means around their 10% and 90% points. Its count includes its share of the bonds, so a formally empty shell has one too.", "Energies are from the Fermi level, and states are counted down to −12 eV, or −17 for Ga 4s and Ga 4p. A shell may have gaps between its marks, so its centre is a mean and needn't be a level. Weight in a distant band can pull a mark far out, and the centre too.", "Densities of states are of both spins, and are converged to about 5%, except beside narrow peaks and in dips. Those at the Fermi level are averaged over about 0.1 eV, so beside a steep edge they take in its tail.", "The rest of the states lies in shells that aren't named, such as most elements' outer s, or in no orbital, as between the atoms. Most metals' empty p shells aren't projected on, so their neighbours' counts and shares take in part of that weight."], "caution": "The crystal's structure or ground state is in some doubt; see the notes after the results.", "structure": {"cell": {"a": 3.836, "b": 8.743, "c": 12.274}, "sites": [["Rh", "4c", 0, 0.1429, 0.25], ["Ga", "4c", 0, 0.8542, 0.25], ["Ga", "8f", 0, 0.2793, 0.0687], ["Ga", "8f", 0, 0.4381, 0.6227]], "relaxed_in": "r²SCAN", "starting_structure": "a calculated one from the Alexandria database"}, "values": {"filled_shells": {"Rh 4d": {"electrons_per_atom": 8.4, "centre_eV": -3.12, "lower_mark_eV": -5.3, "upper_mark_eV": -1.4}, "Ga 4s": {"electrons_per_atom": 1.1, "centre_eV": -6.33, "lower_mark_eV": -10.2, "upper_mark_eV": -1.8}, "Ga 4p": {"electrons_per_atom": 1.9, "centre_eV": -4.02, "lower_mark_eV": -8.9, "upper_mark_eV": -0.7}}, "states_at_the_fermi_level_per_eV_per_atom": 0.36, "mean_states_per_eV_per_atom_in_ranges_from_the_fermi_level": {"−1.5 to 0 eV": 0.38, "−0.3 to 0 eV": 0.36, "0 to 0.3 eV": 0.31, "0 to 1.5 eV": 0.3}, "shares_at_the_fermi_level_percent": {"Ga 4p": 59, "Rh 4d": 21, "Ga 4s": 17, "the rest": 3}, "states_at_the_fermi_level_per_eV_per_atom_of_its_element": {"Rh 4d": 0.45, "Ga 4s": 0.071, "Ga 4p": 0.25}}, "ground_state": {"method": "r²SCAN", "program": "our DFT code", "energy_above_hull_meV_per_atom": 40, "magnetic_order": "none"}, "notes_on_the_results": {"notes": ["Within 1.5 eV of the Fermi level the density of states, per eV and atom and averaged over about 0.1 eV, is highest (0.49) at −1.20 eV. Within 1.5 eV of the Fermi level it is lowest (0.22) at +0.60 eV.", "The remaining notes are on the crystal's structure and ground state.", "Another structure of this formula, one from Alexandria in space group I4/mcm, lies 39 meV per atom below the crystal."]}, "run_times": {"this_property": ["Our DFT code, r²SCAN single point with density of states (12 atoms, 300 k-points, 2,166-point k-mesh for the density of states): 69 s on 16 vCPUs (Intel Xeon)."]}}